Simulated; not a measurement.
{"formula": "Mg2SnF6", "space_group": "P-31m", "property": "phonon spectrum", "method": {"name": "harmonic phonons by finite displacements in r²SCAN", "program": "The DFT code for the forces and phonopy 4.13 for the interpolation, with our own scripts for the force constants and sums", "known_error": "In our tests of r²SCAN on insulators without moments, the highest optical frequency at Γ, without any longitudinal shift, was typically 1.3% from the measured one (91 crystals) and the entropy at 298 K 1.2% (62), with nine in ten within about 6 and 4%, but one soft polar mode was 30% too low."}, "notes": ["The force constants are from frozen waves at 8 distinct wavevectors, on a superlattice that is at least 14 Å across.", "The LO–TO splitting is from Born charges and ε∞ found by perturbation theory with r²SCAN.", "The optical frequencies at Γ are without the shift of the longitudinal modes.", "The sums over the modes are given whether or not the crystal survives to each temperature, and leave out anharmonicity and thermal expansion.", "An instability between the calculated wavevectors could be missed, as could a weak one to a uniform strain.", "The Debye temperature is that of a Debye spectrum with the same mean frequency, and can lie far from the usual one, which rests on the sound waves.", "The dispersion's lines are in the reciprocal axes of the conventional cell, and run from Γ up to the wave that doubles the primitive cell. A point with * is interpolated, which is least sure for the lowest branches, and can make a real mode imaginary. At ζ = 0 the longitudinal modes have their shift for that direction.", "The values leave out spin–orbit coupling.", "The remaining notes are on the crystal's structure and ground state.", "The gap of a halide in r²SCAN is typically 25 to 35% too narrow, by our tests."], "values": {"has_imaginary_modes": false, "highest_frequency_cm-1": 562, "optical_frequencies_at_gamma_cm-1": [95, 99, 99, 141, 144, 144, 191, 191, 199, 219, 250, 250, 297, 297, 360, 360, 395, 404, 411, 418, 418, 447, 455, 455], "highest_longitudinal_frequency_at_gamma_cm-1": 562, "frequencies_at_zone_boundary_cm-1": {"L": [20, 77, 77, 93, 99, 101, 123, 141, 167, 170, 208, 216, 232, 233, 297, 317, 318, 326, 380, 384, 400, 419, 420, 432, 457, 476, 478], "M": [40, 60, 81, 93, 102, 125, 141, 153, 179, 196, 210, 215, 233, 272, 287, 288, 307, 342, 346, 397, 398, 401, 420, 428, 451, 473, 540], "A": [79, 79, 90, 90, 109, 123, 123, 139, 169, 212, 232, 232, 252, 293, 293, 300, 300, 334, 334, 391, 405, 420, 420, 434, 434, 440, 561]}, "dispersion_cm-1": {"(ζ, 0, 0)": {"ζ = 0": [0, 0, 0, 95, 99, 141, 144, 144, 157, 191, 199, 200, 219, 250, 288, 297, 297, 360, 360, 395, 404, 411, 418, 447, 455, 455, 551], "ζ = 1/4*": [29, 60, 90, 92, 95, 124, 140, 146, 159, 178, 208, 226, 230, 253, 276, 299, 304, 338, 363, 398, 402, 414, 419, 434, 454, 461, 543], "ζ = 1/2": [40, 60, 81, 93, 102, 125, 141, 153, 179, 196, 210, 215, 233, 272, 287, 288, 307, 342, 346, 397, 398, 401, 420, 428, 451, 473, 540]}, "(ζ, ζ, 0)": {"ζ = 0": [0, 0, 0, 95, 99, 141, 144, 144, 157, 191, 199, 200, 219, 250, 288, 297, 297, 360, 360, 395, 404, 411, 418, 447, 455, 455, 551], "ζ = 1/3*": [73, 73, 78, 95, 95, 110, 137, 181, 181, 188, 188, 228, 272, 272, 286, 290, 312, 312, 357, 378, 378, 413, 413, 416, 481, 481, 530], "ζ = 1/2": [40, 60, 81, 93, 102, 125, 141, 153, 179, 196, 210, 215, 233, 272, 287, 288, 307, 342, 346, 397, 398, 401, 420, 428, 451, 473, 540]}, "(0, 0, ζ)": {"ζ = 0": [0, 0, 0, 99, 99, 103, 144, 144, 191, 191, 199, 219, 233, 250, 250, 297, 297, 360, 360, 395, 404, 418, 418, 447, 455, 455, 562], "ζ = 1/4*": [41, 41, 64, 101, 101, 122, 134, 134, 189, 204, 216, 216, 249, 263, 263, 295, 295, 353, 353, 393, 404, 418, 418, 443, 445, 445, 561], "ζ = 1/2": [79, 79, 90, 90, 109, 123, 123, 139, 169, 212, 232, 232, 252, 293, 293, 300, 300, 334, 334, 391, 405, 420, 420, 434, 434, 440, 561]}}, "density_of_states": {"bin_width_cm-1": 40, "percent_of_modes": [1, 7, 13, 8, 9, 7, 6, 11, 5, 7, 12, 9, 1, 2, 0]}, "mean_frequency_cm-1": 265, "mean_frequency_by_element_cm-1": {"Mg": 350, "Sn": 96, "F": 264}, "debye_temperature_of_the_mean_frequency_K": 508, "widest_gap_cm-1": 0, "zero_point_energy_meV_per_atom": 49.2, "vibrational_free_energy_meV_per_atom": {"50 K": 49, "100 K": 46, "200 K": 33, "298 K": 11, "600 K": -96, "1000 K": -295}, "vibrational_entropy_J_per_K_mol_atoms": {"50 K": 2.4, "100 K": 7.5, "200 K": 17.5, "298 K": 25.4, "600 K": 41.4, "1000 K": 53.8}, "isochoric_heat_capacity_J_per_K_mol_atoms": {"50 K": 4.6, "100 K": 10.5, "200 K": 18.1, "298 K": 21.3, "600 K": 23.9, "1000 K": 24.6}, "isochoric_specific_heat_at_298_K_J_per_g_K": 0.681, "mean_on_site_force_constant_N_per_m": {"Mg": 202, "Sn": 88, "F": 95}, "rms_displacement_along_one_axis_at_298_K_Å": {"Mg": 0.103, "Sn": 0.109, "F": 0.134}, "rms_displacement_along_one_axis_at_0_K_Å": {"Mg": 0.053, "Sn": 0.042, "F": 0.069}, "rms_displacement_by_axis_at_298_K_Å": {"Mg": {"c": 0.118, "perpendicular to c": 0.094}, "Sn": {"c": 0.105, "perpendicular to c": 0.11}, "F": {"c": 0.142, "perpendicular to c": 0.131}}}, "structure": {"cell": {"a": 5.255, "c": 5.095}, "sites": [["Mg", "2c", "1/3", "2/3", 0], ["Sn", "1b", 0, 0, 0.5], ["F", "6k", 0.3669, 0, 0.2109]], "relaxed_in": "r²SCAN", "starting_structure": "a calculated one from the Alexandria database"}, "ground_state": {"method": "r²SCAN", "program": "dft", "energy_above_hull_meV_per_atom": 66, "magnetic_order": "none"}, "notes_on_the_results": {"notes": ["The zone's boundary is listed only where a wave doubles the cell. The softest mode there has 44% of its kinetic energy on F, 40% on Sn and 16% on Mg, and moves the atoms mostly perpendicular to c. F moves furthest.", "The spectrum has no gap wider than 6 cm⁻¹."]}, "run_times": {"this_property": ["r²SCAN single point, 29 runs: from 7 s (9 atoms, 96 k-points) to 21 s (18 atoms, 48 k-points) on 4 vCPUs (AMD EPYC), summing to 7.8 min.", "r²SCAN single point, 25 runs: from 9 s (27 atoms, 32 k-points) to 19 s (54 atoms, 16 k-points) on 16 vCPUs (AMD EPYC), summing to 6.1 min.", "r²SCAN DFPT permittivity and Born charges with their ground state (9 atoms, 96 k-points, further k-points of its own for the field's response): 17 s on 4 vCPUs (AMD EPYC).", "phonopy, phonon spectrum and thermal properties from given force constants (9 atoms): 4 s on 4 vCPUs (AMD EPYC).", "phonopy, phonon density of states from given force constants (9 atoms): 3 s on 4 vCPUs (AMD EPYC).", "phonopy, phonon dispersion from given force constants (9 atoms): 2 s on 4 vCPUs (AMD EPYC).", "Together these used 2.2 vCPU-hours."]}}